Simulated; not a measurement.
{"formula": "CrZrO4", "space_group": "P2/c", "property": "relaxed structure and formation energy", "method": {"name": "r²SCAN+U (U = 1 eV on Cr)", "program": "dft", "known_error": "On oxides and halides with a U in our tests, it missed measured formation enthalpies by 0.03 eV per atom and volumes by 1% on average. Its competing phases and elements may have used any of our builds. Put on one zero, their energies agreed within 0.13 meV per atom in nine of ten, but about one magnetic run in fifty ended in another state."}, "notes": ["A learned potential took the relaxation's first steps, and DFT finished it. No distortion of lower symmetry was looked for, except any that an order of spins or orbitals brings, so the crystal may be unstable against one.", "The hull is built from a list of measured and predicted phases of these elements, in the same method. Most of those were relaxed by a learned potential and then loosely by DFT, which in a few left the potential's cell as it was.", "The energies of the metals with a U, and of O₂, F₂ and Cl₂, each have a shift that is fitted to measured formation enthalpies.", "A label such as O1 counts that element's sites, in the structure's order.", "The formation energy is relative to Cr's fitted energy, ω-Zr (not its usual form) and O₂'s fitted energy.", "Its gap is called direct or indirect in the zone of the magnetic cell, which is twice as large as the crystal's primitive cell and folds its bands.", "r²SCAN+U can choose the wrong magnetic order, or give one to a crystal that really has none."], "caution": "Some of these results are doubtful; see the notes after them.", "values": {"formation_energy_eV_per_atom": -2.891, "energy_above_hull_meV_per_atom": 68, "band_gap_eV": 0.73, "gap_is_direct": true, "least_direct_gap_eV": 0.73, "density_g_per_cm3": 5.6, "volume_Å3_per_atom": 10.24, "magnetic_order": "antiferromagnetic", "kind_of_order_is_decided_in_this_method": true, "net_moment_μB_per_formula_unit": 0.0, "dimensions_of_bonding": 3, "is_polar": false, "nearest_neighbours_Å": {"Cr–O": 1.83, "Zr–O": 2.11}, "neighbours": {"Cr": "6 O (2 at 1.83, 2 at 1.87 and 2 at 2.07 Å)", "Zr": "8 O at 2.11 to 2.32 Å", "O1": "2 Cr at 1.87 and 2.07 Å and 2 Zr at 2.23 and 2.32 Å", "O2": "1 Cr at 1.83 Å and 2 Zr at 2.11 and 2.16 Å"}, "shortest_distances_of_other_pairs_Å": {"Cr–Cr": 3.14, "Cr–Zr": 3.26, "Zr–Zr": 3.43}, "lowest_mixture_of_other_formulas": [{"formula": "CrO2", "space_group": "P4_2/mnm", "share_of_atoms": 0.5, "formation_energy_eV_per_atom": -2.077, "structure_is_from": "the Materials Project"}, {"formula": "ZrO2", "space_group": "P2_1/c", "share_of_atoms": 0.5, "formation_energy_eV_per_atom": -3.841, "structure_is_from": "the Materials Project"}], "energy_above_that_mixture_meV_per_atom": 68}, "structure": {"cell": {"a": 4.8, "b": 5.145, "c": 5.019, "beta": 97.66}, "sites": [["Cr", "2e", 0, 0.1835, 0.25], ["Zr", "2f", 0.5, 0.7279, 0.25], ["O", "4g", 0.2431, 0.0571, 0.0174], ["O", "4g", 0.2556, 0.4227, 0.4031]], "relaxed_in": "r²SCAN+U (U = 1 eV on Cr)", "before_relaxation": {"source": "a calculated one from the Alexandria database", "space_group": "P2/c", "cell": {"a": 4.881, "b": 5.218, "c": 5.084, "beta": 97.88}, "sites": [["Cr", "2e", 0, 0.1816, 0.25], ["Zr", "2f", 0.5, 0.7267, 0.25], ["O", "4g", 0.2428, 0.0572, 0.0129], ["O", "4g", 0.257, 0.4231, 0.4034]]}}, "notes_on_the_results": {"notes": ["Through its 6 O, Cr shares edges with 2 Cr and 4 Zr, and corners with 4 Zr. Through its 8 O, Zr shares edges with 4 Cr and 4 Zr, and corners with 4 Cr.", "No other structure of this formula was found to lie lower.", "Occupations of the d shells' natural orbitals, out of 1 for each spin, with U = 1 eV on Cr: Cr, majority 0.98, 0.96, 0.39, 0.38, 0.36 and minority 0.32, 0.31, 0.21, 0.16, 0.13.", "The electrons with a U may settle in several states, and this is the lowest that a search found in this cell.", "In our tests on oxides of tetravalent or pentavalent Cr, so narrow a gap in r²SCAN with a U was typically a quarter of HSE06's. So it may be several times too narrow, though the only one that we could set against measurement was too wide."]}, "run_times": {"relaxation_and_ground_state": ["The learned potential PET-OMat, first guess at the structure, which DFT may not use (12 atoms): 11 s on 4 vCPUs (AMD EPYC).", "r²SCAN+U single point, 10 runs: from 9 s (12 atoms, 90 k-points, light settings) to 37 s (12 atoms, 90 k-points, spin-polarised, light settings) on 4 vCPUs (Intel Xeon), summing to 3.2 min.", "r²SCAN+U single point, 15 runs (spin-polarised): from 6 s (24 atoms, 48 k-points, light settings) to 33 s (48 atoms, 24 k-points, light settings) on 16 vCPUs, summing to 3.2 min.", "r²SCAN+U search for the lowest filling of the orbitals, 2 runs (spin-polarised, light settings): 8 s (24 atoms, 12 k-points) and 28 s (12 atoms, 3×3×3 k-mesh) on 4 vCPUs.", "r²SCAN+U relaxation (12 atoms, 144 k-points, spin-polarised, 6 steps): 16 s on 16 vCPUs (Intel Xeon).", "r²SCAN+U single point with band energies, 2 runs (24 atoms, 168 k-points, spin-polarised): 14 s (bands at 29 k-points) and 40 s (bands at 178 k-points) on 16 vCPUs.", "Together these used 85 vCPU-minutes."]}}